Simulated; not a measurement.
{"what": "Modifying a surface, as before an etch: added HCl, on bare Cu₂O(111)", "coverage": "18 HCl molecules in the cell, which is 14.5 per nm², or 9/2 for each (1×1) cell of the unreconstructed face", "series": "The coverage changes, through 1, 3, 6, 9, 12 and 18 in the cell.", "method": "Plane-wave PAW DFT in our DFT code, with a smooth cutoff centred on 570 eV, a Γ-centred 2×2 mesh, a dipole correction, and Gaussian smearing of 0.02 eV, extrapolated to zero. Slabs and gases were relaxed in r²SCAN+rVV10. RPBE, rev-vdW-DF2 and HSE06 are single points on the r²SCAN+rVV10 structures and lattice, and of those only rev-vdW-DF2 has dispersion. The cell keeps the untreated lattice, so a modified layer can be strained. Energies have no zero-point, thermal or spin–orbit terms, and none is a barrier. Each slab's energy had a search for lower electronic states, spin-polarised ones included (a lighter one in HSE06). Each gas is the lowest of a few shapes, in each functional's own lowest spin, which needn't be the measured ground state.", "starting_surface": "Cu₆₄O₃₂, over 124.0 Å². The slab was cut from the bulk crystal, with 4 trilayers, of which the lowest 2 are held. Its back is bare and relaxed. This is the stoichiometric face, whose singly bonded Cu have sunk sideways, 1.6 Å from their sites, and move easily. A face without them may be more stable, and wasn't tried.", "search": "Basin hopping with short anneals, on the learned potentials PET-MAD-XS and PET-MAD-S (1.6), which have no spin, tried 11,043 structures, with the added atoms on the surface, in its bonds and beneath it. From the lowest, 200 more were tried on another learned potential. The lowest structures with other added elements were also tried here, first on a learned potential. The surface's own atoms could move, but none was added or lost. A structure didn't count if a molecule had come off (but for a hydride that hydrogen bonds hold), if two like added atoms had bonded, if one lay among the held atoms, or if it stood over 6 Å above the starting top. DFT calculated 20 of them and relaxed 16, with PET-MAD-S choosing the optimiser's steps. The lowest in this cell needn't be the real surface's form, nor one that it can reach.", "known_errors": "This surface's values haven't been checked against measurements. On elemental metals, r²SCAN+rVV10 overbound 14 measured adatoms by a mean 12% of their bonds (0.41 eV), and RPBE erred by 5%. Against nine measured enthalpies of reactions among main-group gases, the bare electronic energies were off by a mean 2% (0.16 eV) in r²SCAN+rVV10, 8% in RPBE, 5% in rev-vdW-DF2 and 2% in HSE06. Against four of tungsten's fluorides, which also lack spin–orbit coupling, r²SCAN+rVV10 overbound by a mean 7% (0.9 eV). Removal energies haven't been checked against measurements, and aren't etch rates. They can jump by several eV between coverages, with how well the hole heals. Of about 1,600 whose remaining atoms another calculation also reached, a fifth were over 10% lower with the rest in its lowest known form. RPBE's removal energies can be far below the others'. In one test each on Si, TiN and HfO₂, relaxing the slabs in RPBE at its own volume raised them by 1, 5 and 19% (up to 0.65 eV), which closed under a fifth of that difference. A second search, twice as hard and from another seed, ended over 0.05 eV a cell above or below the first in 3 of 78 plain overlayers, and in 33 of 76 rebuilt layers. Those 33 differed by a median 3% of the mean reaction energy (0.04 eV), and four by over 10%. On the same structures and one k-point, VASP differed from our DFT code by a mean 0.7% in both 173 reaction energies (0.01 eV) and 100 removal energies (0.03 eV). Lower structures can still have been missed. A rebuilt layer's shift of levels depends on the structure that its search ended in, which all the methods share. In 76 such layers a second search moved it by a mean 22% (0.24 eV) in r²SCAN+rVV10, and by up to 2 eV, with a change of sign. It moved 78 plain overlayers' shifts by a mean 4%, and seven of those by 0.05 to 0.5 eV. ", "lowest_structure_in_r²SCAN+rVV10": "Back bonds broken in the cell: 51. Added atoms that lie beneath a neighbour, other than H on N, O or a halogen: 8. Atoms other than H, N, O, S and halogens that lie over 1.2 Å from the starting places that they best match: 14 Cu (up to 4.2 Å; 8 lifted by over 1.5 Å, and at most 4.0). With so many moved, another matching of the atoms could give far fewer broken and new bonds. Still whole: 0 of the 18 HCl. New bonds among the surface's own atoms: 9 Cu–Cu and 1 Cu–O. Formed, and still on the surface: 6 H₂O (2 bonded to an atom of the surface) and 2 H₃O⁺.", "reaction_energies_eV (negative is downhill)": [{"reaction": "HCl(g) → HCl(surface, split or whole)", "mean_from_the_starting_surface": {"r²SCAN+rVV10": -1.27, "RPBE": -0.77, "rev-vdW-DF2": -1.14, "HSE06": -1.19}, "methods_on_its_sign": "they agree", "mean_from_12_to_18_in_the_cell": {"r²SCAN+rVV10": -0.97, "RPBE": -0.46, "rev-vdW-DF2": -0.87, "HSE06": -0.79}}], "taking_off_an_atom": {"about": "The energy to take one atom of the surface into the gas, alone or with ligands from within 5 Å. PET-MAD-S ranked up to 12 unlike atoms that have enough within that reach, mostly with only their own and the nearest others, and DFT relaxed what the easiest of those left behind. That had no further search, so each value is an upper bound on its reaction's energy in this cell. A lone atom was taken from a modified site. Bonds and moves are net changes, since a like atom can drop into the hole. Only these products were tried.", "from_this_surface": [{"leaves_as": "CuCl(g)", "its_unpaired_electrons_in_r²SCAN+rVV10": 0, "energy_eV": {"r²SCAN+rVV10": 2.72, "RPBE": 0.77, "rev-vdW-DF2": 2.1, "HSE06": 1.23}, "methods_on_the_sign": "they agree", "bonds_cut": {"Cu–Cl": 4}, "net_bonds_gained_by_the_rest": {"Cu–Cu": -1}, "its_ligands": "It had 1 of its 1 ligand already.", "atoms_tried": 6, "largest_move_of_the_rest_Å": 1.74}, {"leaves_as": "H₂O(g)", "its_unpaired_electrons_in_r²SCAN+rVV10": 0, "energy_eV": {"r²SCAN+rVV10": 0.83, "RPBE": 0.59, "rev-vdW-DF2": 0.8, "HSE06": 0.74}, "methods_on_the_sign": "they agree", "its_ligands": "It had 2 of its 2 ligands already.", "atoms_tried": 6, "largest_move_of_the_rest_Å": 1.58}]}, "the_modified_layer": {"about": "All in r²SCAN+rVV10, as means over each group. For the surface's own atoms, two numbers are the values before and after the modification. Bonds are judged by distance. A back bond joins two of the starting surface's atoms, other than H and terminal groups, and counts as broken once it's 25% longer or another atom has gone into it. ICOHP (more negative for a stronger covalent bond, and not a bond energy) and the bond order ICOBI come from our DFT code's own, still provisional projection, and compare only between bonds of the same elements. Bader's charges are left out where their basins are in doubt. Löwdin's depend on the projection, and show only trends.", "added_atoms": [{"atoms": "8 Cl, bonded to 2 Cu", "height_over_those_Å": 1.22, "Bader_charge_e": -0.62, "Löwdin_charge_e": -0.51, "Cl–Cu": {"length_Å": 2.26, "range_Å": [2.14, 2.35], "ICOHP_eV": -1.81, "ICOBI": 0.27}}, {"atoms": "4 Cl, bonded to 2 Cu, with at least one of those over 0.6 Å above it", "height_over_those_Å": -0.96, "Bader_charge_e": -0.62, "Löwdin_charge_e": -0.49, "Cl–Cu": {"length_Å": 2.259, "range_Å": [2.2, 2.34], "ICOHP_eV": -1.81, "ICOBI": 0.26}}, {"atoms": "4 Cl, bonded to 3 Cu, with at least one of those over 0.6 Å above it", "height_over_those_Å": 0.23, "Bader_charge_e": -0.55, "Löwdin_charge_e": -0.4, "Cl–Cu": {"length_Å": 2.268, "range_Å": [2.12, 2.57], "ICOHP_eV": -1.81, "ICOBI": 0.26}}, {"atoms": "2 Cl, bonded to 3 Cu", "height_over_those_Å": 0.66, "Bader_charge_e": -0.6, "Löwdin_charge_e": -0.47, "Cl–Cu": {"length_Å": 2.296, "range_Å": [2.22, 2.46], "ICOHP_eV": -1.61, "ICOBI": 0.22}}, {"atoms": "18 H, bonded to 1 O", "height_over_those_Å": -0.07, "Bader_charge_e": 0.64, "Löwdin_charge_e": 0.4, "H–O": {"length_Å": 0.993, "range_Å": [0.97, 1.06], "ICOHP_eV": -8.69, "ICOBI": 0.71}}], "lowest_and_highest_added_atom_over_the_starting_top_Å": [-0.84, 4.82], "mean_distance_to_the_nearest_like_added_atom_Å": {"Cl": 3.4, "H": 1.59}, "the_surface's_atoms": [{"atoms": "6 Cu, bonded to 1 Cl of the added atoms", "rise_Å": 0.25, "Bader_charge_e": [0.46, 0.58], "change_of_Löwdin_charge_e": 0.05, "back_bonds_an_atom": {"before": 5.5, "kept": 2.5, "broken": 3.0, "new": {"Cu": 1.2, "O": 0.2}}, "kept_back_bonds": {"to": "Cu, O", "length_Å": [2.545, 2.641], "ICOHP_eV": [-1.07, -1.09], "ICOBI": [0.14, 0.142]}}, {"atoms": "2 Cu, bonded to 2 Cl of the added atoms", "rise_Å": -0.34, "Bader_charge_e": [0.64, 0.45], "change_of_Löwdin_charge_e": -0.16, "back_bonds_an_atom": {"before": 4.0, "kept": 1.0, "broken": 3.0, "new": {"Cu": 3.0}}, "kept_back_bonds": {"to": "Cu", "length_Å": [2.911, 2.578], "ICOHP_eV": [-0.37, -0.77], "ICOBI": [0.053, 0.125]}}, {"atoms": "2 Cu, bonded to 3 Cl of the added atoms", "rise_Å": 1.25, "Bader_charge_e": [0.63, 0.54], "change_of_Löwdin_charge_e": -0.07, "back_bonds_an_atom": {"before": 5.0, "kept": 1.0, "broken": 4.0, "new": {"Cu": 1.5}}, "kept_back_bonds": {"to": "Cu", "length_Å": [2.703, 2.684], "ICOHP_eV": [-0.74, -0.6], "ICOBI": [0.144, 0.097]}}, {"atoms": "6 lifted Cu, bonded to 3 Cl of the added atoms", "rise_Å": 3.21, "Bader_charge_e": [0.58, 0.57], "change_of_Löwdin_charge_e": -0.02, "back_bonds_an_atom": {"before": 4.2, "kept": 0.5, "broken": 3.7}, "kept_back_bonds": {"to": "Cu", "length_Å": [2.487, 2.67], "ICOHP_eV": [-1.13, -0.52], "ICOBI": [0.222, 0.104]}}, {"atoms": "2 lifted Cu, bonded to 4 Cl of the added atoms", "rise_Å": 1.8, "Bader_charge_e": [0.64, 0.61], "change_of_Löwdin_charge_e": -0.02, "back_bonds_an_atom": {"before": 4.0, "kept": 0.0, "broken": 4.0}}, {"atoms": "2 O, bonded to 2 H of the added atoms", "rise_Å": 0.08, "Bader_charge_e": [-1.14, -1.22], "change_of_Löwdin_charge_e": 0.33, "back_bonds_an_atom": {"before": 4.0, "kept": 1.0, "broken": 3.0}, "kept_back_bonds": {"to": "Cu", "length_Å": [1.869, 1.897], "ICOHP_eV": [-2.62, -2.43], "ICOBI": [0.326, 0.284]}}, {"atoms": "4 lifted O, bonded to 2 H of the added atoms", "rise_Å": 4.95, "Bader_charge_e": [-1.09, -1.21], "change_of_Löwdin_charge_e": 0.35, "back_bonds_an_atom": {"before": 3.2, "kept": 0.0, "broken": 3.2}}, {"atoms": "2 lifted O, bonded to 3 H of the added atoms", "rise_Å": 4.76, "Bader_charge_e": [-1.11, -1.24], "change_of_Löwdin_charge_e": 0.45, "back_bonds_an_atom": {"before": 3.5, "kept": 0.0, "broken": 3.5}}], "broken_back_bonds_in_the_cell": 51, "held_by_hydrogen_bonds_alone": {"H₃O⁺": 2, "H₂O": 4}}, "levels_eV": {"about": "The edges are the highest filled and lowest empty levels on the mesh, from the vacuum over the top face. The whole slab's are often states of its untreated back, so the upper half's take only levels with a third or more of their weight above about the starting slab's middle, and can jump by 1 eV or more as a level crosses that share. They are a thin slab's, which may be surface states, and aren't the bulk's ionisation energy or electron affinity.", "edges": {"r²SCAN+rVV10": {"before": {"whole_slab": [-5.18, -4.31], "upper_half": [-5.18, -4.31]}, "after": {"whole_slab": [-5.59, -4.73], "upper_half": [-5.59, -4.34]}}, "HSE06": {"before": {"whole_slab": [-5.82, -3.77], "upper_half": [-5.82, -3.77]}, "after": {"whole_slab": [-6.51, -4.44], "upper_half": [-6.51, -4.11]}}}, "rise_of_the_vacuum_level_over_the_held_atoms'_potential": {"r²SCAN+rVV10": 0.49, "RPBE": 0.52, "rev-vdW-DF2": 0.45, "HSE06": 0.74}}, "other_structures": {"others_that_r²SCAN+rVV10_relaxed_to_within_0.01_to_0.2_eV_a_cell": 11}, "structure": {"about": "Relaxed in r²SCAN+rVV10, in Cartesian Å, and without its 48 deepest atoms.", "cell": [[11.965, 0.0, 0.0], [-5.982, 10.362, 0.0], [0.0, 0.0, 28.0]], "added": ["H 6.11 5.25 15.40", "H 3.19 0.19 15.18", "H 2.13 7.46 15.18", "H -0.88 2.31 15.14", "H -0.80 9.89 14.97", "H 0.66 8.92 14.97", "Cl 4.34 6.59 14.96", "H 7.96 4.43 14.93", "H 6.04 3.80 14.92", "Cl 1.34 1.40 14.92", "H 9.47 3.53 14.79", "H 0.76 6.83 14.79", "H 9.81 1.49 14.78", "H -2.61 9.14 14.59", "H 6.58 0.04 14.18", "Cl 0.21 4.68 14.03", "Cl 3.31 9.84 13.95", "H 8.96 4.65 13.65", "Cl 4.18 3.23 13.60", "Cl -4.73 8.35 13.59", "Cl 7.26 1.92 12.99", "Cl -1.42 7.52 12.93", "Cl -0.27 1.67 11.87", "Cl 2.71 6.88 11.86", "Cl 7.64 5.36 11.84", "Cl 4.10 0.54 11.50", "Cl -0.06 4.58 10.20", "H 2.82 1.62 10.16", "Cl 2.91 9.73 10.13", "Cl 4.90 4.01 10.12", "Cl -4.18 8.96 10.11", "H 6.19 7.61 9.96", "H 5.51 6.18 9.95", "H 2.03 2.96 9.94", "Cl 9.01 2.75 9.76", "Cl 0.01 8.04 9.73"], "others": ["O 6.61 4.41 15.40", "O 1.17 7.60 15.22", "O 10.11 2.33 15.18", "O -2.19 9.79 15.17", "O 0.26 9.89 14.94", "O 8.97 4.45 14.61", "Cu 1.98 3.39 13.88", "Cu 5.04 8.51 13.84", "Cu 3.47 5.30 13.24", "Cu 0.53 0.05 13.18", "Cu 1.20 5.13 12.04", "Cu 4.24 10.21 11.90", "Cu -3.37 7.51 11.77", "Cu 5.50 2.42 11.69", "Cu -1.13 6.24 11.18", "Cu 7.69 0.97 11.06", "Cu 8.59 5.66 9.94", "Cu -0.29 0.81 9.93", "Cu 2.62 6.05 9.91", "Cu 5.39 0.63 9.79", "Cu -2.19 8.13 9.60", "Cu 6.81 3.00 9.57", "O 5.48 7.06 9.54", "O 2.23 2.10 9.53", "O 2.68 5.55 8.12", "O 11.69 0.39 8.12", "O -3.20 5.64 8.08", "O 5.80 0.47 7.99", "Cu 8.82 2.38 7.67", "Cu 2.57 2.11 7.66", "Cu -0.16 7.60 7.66", "Cu 5.62 7.12 7.65", "Cu 7.27 4.76 7.39", "Cu 4.27 9.87 7.38", "Cu 2.74 7.24 7.37", "Cu 4.18 4.77 7.36", "Cu -4.76 9.96 7.36", "Cu -0.27 2.07 7.36", "Cu -1.70 9.95 7.36", "Cu -3.17 7.34 7.35", "Cu 1.24 4.69 7.35", "Cu -1.75 4.75 7.34", "Cu 5.81 2.19 7.33", "Cu 1.29 9.92 7.32", "O 2.77 8.99 6.75", "O -3.24 9.09 6.74", "O -0.27 3.82 6.74", "O 5.73 3.93 6.74"]}, "beyond_DFT": {"method": "The RPA is exact exchange and the random-phase approximation's correlation on PBEsol's orbitals, in our DFT code, as single points without spin on the r²SCAN+rVV10 structures, and rSE adds renormalised single excitations. The slabs have one shifted k-point, or 2×2 where that needed a large correction, and 10 Å or more of vacuum, and the response a cutoff of 200 eV, with our DFT code's own corrections for the mesh and that cutoff. A 2×2 mesh moved three such energies by at most 2%, and six with large corrections by 1 to 22% (about 0.02 eV at most). 400 eV moved three on Si(100) by about 1%. These values haven't been checked against measurements.", "k_mesh": "1×1", "reaction": "HCl(g) → HCl(surface, split or whole)", "mean_from_the_starting_surface_eV": {"RPA": -1.12, "RPA+rSE": -1.23}}, "run_times": ["r²SCAN+rVV10 relaxation of the starting surface in our DFT code, with other functionals' single points (96 atoms): 4,288 s on 16 vCPUs (Intel Xeon).", "r²SCAN+rVV10 relaxations of a gas in our DFT code, with other functionals' single points, 3 runs (2 to 3 atoms): 291 to 800 s each on 8 vCPUs (AMD EPYC).", "relaxations with the treatment undone, on the learned potential PET-MAD-S (1.6): 26 s on 16 vCPUs (Intel Xeon 6975P-C).", "HSE06 single points in our DFT code, from r²SCAN+rVV10's states (96 atoms): 1,711 s on 32 vCPUs (AMD EPYC).", "basin hopping on the learned potentials PET-MAD-XS and PET-MAD-S (1.6), 2 runs (132 atoms): 3,644 to 4,041 s each on 16 vCPUs (AMD EPYC).", "random changes to structures, with no calculation: 12 s on 4 vCPUs (Intel Xeon).", "relaxations with a learned potential, and not DFT, 2 runs (132 atoms): 2 to 56 s each on one shared H100.", "r²SCAN+rVV10 relaxations of a coverage's candidates in our DFT code, with other functionals' single points (132 atoms): 15,713 s on 16 vCPUs (Intel Xeon).", "r²SCAN+rVV10 relaxations of the surfaces that products leave behind, in our DFT code, with other functionals' single points (130 atoms): 7,266 s on 16 vCPUs (Intel Xeon).", "HSE06 single points in our DFT code, from r²SCAN+rVV10's states (132 atoms): 173 s on one H100.", "the RPA on PBEsol's orbitals, in our DFT code, 3 runs (2 to 132 atoms): 12 to 85 s each on one H100."]}